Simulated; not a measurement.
{"formula": "Ca6Zn2N", "space_group": "P2_1/c", "property": "electric field gradients and quadrupole couplings", "method": {"name": "r²SCAN", "program": "dft", "known_error": "These runs use the DFT code's usual PAW data, as the ground state did."}, "notes": ["The gradients are for atoms at rest. Vzz is the tensor's principal value of largest size. A coupling is the size of eQVzz/h, for the isotope's tabulated quadrupole moment Q (Stone, IAEA, INDC(NDS)-0833, 2021). A site's number counts its element's sites in the structure's order.", "The gradients are those of the magnetic state, whose order, uneven filling of the orbitals or slight distortion can give a site a gradient or an asymmetry that the structure's symmetry forbids. Where it makes a site's atoms differ, the largest is given. An NQR line leaves out the hyperfine field of that order, which would split it."], "caution": "Some of these results are doubtful; see the notes after them.", "values": {"sites": {"Ca1": {"Vzz_1e21_V_per_m2": -3.54, "asymmetry": 0.38, "isotope": "43Ca", "quadrupole_coupling_size_MHz": 3.49, "highest_NQR_line_MHz": 0.737}, "Ca2": {"Vzz_1e21_V_per_m2": -3.96, "asymmetry": 0.63, "isotope": "43Ca", "quadrupole_coupling_size_MHz": 3.91, "highest_NQR_line_MHz": 0.802}, "Ca3": {"Vzz_1e21_V_per_m2": -3.29, "asymmetry": 0.44, "isotope": "43Ca", "quadrupole_coupling_size_MHz": 3.24, "highest_NQR_line_MHz": 0.681}, "Zn": {"Vzz_1e21_V_per_m2": -0.84, "asymmetry": 0.91, "isotope": "67Zn", "quadrupole_coupling_size_MHz": 2.47, "highest_NQR_line_MHz": 0.662}, "N": {"Vzz_1e21_V_per_m2": -0.3, "asymmetry": 0.41, "Vzz_axis": "at 19° to its shortest bond (to Ca)", "isotope": "14N", "quadrupole_coupling_size_MHz": 0.148, "highest_NQR_line_MHz": 0.126}}}, "structure": {"cell": {"a": 6.978, "b": 7.278, "c": 12.012, "beta": 124.5}, "sites": [["Ca", "4e", 0.1482, 0.0163, 0.2352], ["Ca", "4e", 0.2235, 0.7218, 0.0432], ["Ca", "4e", 0.3241, 0.1854, 0.0424], ["Zn", "4e", 0.27, 0.065, 0.7494], ["N", "2a", 0, 0, 0]], "relaxed_in": "r²SCAN", "starting_structure": "a guess, made by putting other elements into a known structure and scaling its cell"}, "ground_state": {"method": "r²SCAN", "program": "dft", "energy_above_hull_meV_per_atom": 8, "magnetic_order": "ferromagnetic", "kind_of_order_is_decided_in_this_method": false}, "notes_on_the_results": {"notes": ["At Ca1, Ca2, Ca3 and Zn, a coarser mesh of k-points may change the gradient by up to a quarter, or by 0.04 × 10²¹ V/m² where it is small.", "Where the asymmetry is near 1, Vzz's sign and axis say little.", "The remaining notes are on the crystal's structure and ground state.", "The magnetic order is undecided, since the lowest states are too close to rank with confidence. DFT often gives a metal weak moments that the real one lacks, so this one's may not be real."]}, "run_times": {"this_property": ["r²SCAN single point with electric field gradients (18 atoms, 378 k-points, spin-polarised): 3.2 min on 16 vCPUs (Intel Xeon).", "r²SCAN single point with electric field gradients on a coarser k-mesh as a check (18 atoms, 200 k-points, spin-polarised): 2.3 min on 16 vCPUs (Intel Xeon).", "Together these used 88 vCPU-minutes."]}}